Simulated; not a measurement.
{"formula": "Tl4YCl7", "space_group": "C2/m", "property": "orbital make-up of the electronic states", "method": {"name": "r²SCAN+rVV10, with Löwdin's projections of the states", "program": "our DFT code", "known_error": "In our tests on 61 crystals, our DFT code and VASP agreed within 0.05 eV on a centre and 1 point on a share nine times in ten, but another choice of orbitals often changes a share by 10 to 60% of itself, and typically moves a centre by 0.1 eV, or by 0.3 for an early metal's d and 0.7 for a metal's p."}, "notes": ["Our DFT code projects the states on free atoms' orbitals, made orthogonal by Löwdin's method, and our own script averages over energy, so counts and shares are approximate.", "A shell's centre is the mean energy of the middle 80% of its filled states, over all its element's atoms, and its marks are the means around their 10% and 90% points. Its count includes its share of the bonds, so a formally empty shell has one too.", "Energies are from the valence-band top, and states are counted down to −17 eV. A shell may have gaps between its marks, so its centre is a mean and needn't be a level. Weight in a distant band can pull a mark far out, and the centre too.", "The shares of the highest filled and the lowest empty state are means over any states that are degenerate with them. Those within 0.3 eV can differ, since a flatter band nearby can outweigh that state.", "The rest of the states lies in shells that aren't named, such as most elements' outer s, or in no orbital, as between the atoms. Most metals' empty p shells aren't projected on, so their neighbours' counts and shares take in part of that weight.", "The d shell of Y is wide enough to take in part of the neighbours' states, so its weight in the filled states can be too high.", "These states are calculated without spin–orbit coupling, which would split Tl 6p.", "The remaining notes are on the crystal's structure and ground state.", "The gap of a halide in r²SCAN+rVV10 is typically 25 to 35% too narrow, by our tests.", "With spin–orbit coupling a gap in r²SCAN+rVV10 is usually too narrow, so it needn't be nearer the real one than the gap without."], "caution": "The crystal's structure or ground state is in some doubt; see the notes after the results.", "structure": {"cell": {"a": 19.876, "b": 5.243, "c": 7.209, "beta": 104.93}, "sites": [["Tl", "4i", 0.3042, 0, 0.7767], ["Tl", "4i", 0.4169, 0, 0.3673], ["Y", "2a", 0, 0, 0], ["Cl", "2b", 0, 0.5, 0], ["Cl", "4i", 0.0752, 0, 0.3545], ["Cl", "4i", 0.1174, 0, 0.8949], ["Cl", "4i", 0.2733, 0, 0.338]], "relaxed_in": "r²SCAN+rVV10", "starting_structure": "a calculated one from the Alexandria database"}, "values": {"filled_shells": {"Tl 6s": {"electrons_per_atom": 1.9, "centre_eV": -3.21, "lower_mark_eV": -4.9, "upper_mark_eV": -0.4}, "Tl 6p": {"electrons_per_atom": 0.8, "centre_eV": null, "lower_mark_eV": null, "upper_mark_eV": -1.0}, "Y 4d": {"electrons_per_atom": 1.6, "centre_eV": null, "lower_mark_eV": null, "upper_mark_eV": -1.9}, "Cl 3p": {"electrons_per_atom": 5.4, "centre_eV": -2.06, "lower_mark_eV": -3.8, "upper_mark_eV": -0.9}}, "shares_within_0.3_eV_of_the_valence_band_top_percent": {"Cl 3p": 57, "Tl 6s": 39, "Tl 6p": 2, "Y 4d": 1, "the rest": 1}, "shares_within_0.3_eV_of_the_conduction_band_bottom_percent": {"Tl 6p": 77, "Y 4d": 7, "Cl 3p": 5, "Tl 6s": 2, "the rest": 9}, "shares_of_the_highest_filled_state_percent": {"Cl 3p": 58, "Tl 6s": 39, "Tl 6p": 1, "Y 4d": 1, "the rest": 1}, "shares_of_the_lowest_empty_state_percent": {"Tl 6p": 83, "Cl 3p": 3, "Y 4d": 2, "Tl 6s": 1, "the rest": 10}}, "ground_state": {"method": "r²SCAN+rVV10", "program": "our DFT code", "energy_above_hull_meV_per_atom": 62, "magnetic_order": "none"}, "notes_on_the_results": {"notes": ["Part of Tl 6p lies far down, among the s bands, which pull its lower mark down to −14.1 eV, and can pull its centre too, which comes out at −4.32 eV, so neither is given as a value.", "Part of Y 4d lies far down, among the s bands, which pull its lower mark down to −14.5 eV, and can pull its centre too, which comes out at −4.52 eV, so neither is given as a value.", "The remaining notes are on the crystal's structure and ground state.", "The crystal's strongest bonds, judged by their lengths, formed layers before its relaxation, and now form a three-dimensional network."]}, "run_times": {"this_property": ["Our DFT code, r²SCAN+rVV10 single point with density of states (12 atoms, 100 k-points, 968-point k-mesh for the density of states): 59 s on 16 vCPUs (Intel Xeon)."]}}